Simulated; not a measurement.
{"formula": "HfTi2NiPd3As4", "space_group": "Pm", "property": "relaxed structure and formation energy", "method": {"name": "r²SCAN", "program": "dft", "known_error": "On compounds other than oxides and halides in our tests, it missed measured formation enthalpies by 0.06 eV per atom and volumes by 1.6% on average. Its competing phases and elements may have used any of our builds. Put on one zero, their energies agreed within 0.13 meV per atom in nine of ten, but about one magnetic run in fifty ended in another state."}, "notes": ["A learned potential took the relaxation's first steps, and DFT finished it. No distortion of lower symmetry was looked for, except any that an order of spins or orbitals brings, so the crystal may be unstable against one.", "The values with spin–orbit coupling rest on a further run, with no atom moved. All the others leave it out.", "The hull is built from a list of measured and predicted phases of these elements, in the same method. Most of those were relaxed by a learned potential and then loosely by DFT, which in a few left the potential's cell as it was.", "In our tests the cohesive energies of 22 transition metals missed by 0.4 eV per atom on average, and a compound carries its elements' errors in proportion.", "A label such as Ti1 counts that element's sites, in the structure's order.", "The formation energy is relative to hcp Hf, ω-Ti (lower in r²SCAN than its usual form), ferromagnetic fcc Ni, fcc Pd (ferromagnetic in r²SCAN, unlike the real metal; the moments lower that metal by about 10 meV per Pd atom) and black As (not its usual form).", "Our list of phases has no other structure of this formula, so none was compared."], "caution": "Some of these results are doubtful; see the notes after them.", "structure": {"cell": {"a": 6.44, "b": 3.804, "c": 7.425, "beta": 90.45}, "sites": [["Hf", "1a", 0, 0, 0], ["Ti", "1a", 0.4922, 0, 0.1376], ["Ti", "1b", 0.9186, 0.5, 0.6209], ["Ni", "1a", 0.085, 0, 0.3689], ["Pd", "1a", 0.5891, 0, 0.7459], ["Pd", "1b", 0.2978, 0.5, 0.8816], ["Pd", "1b", 0.8317, 0.5, 0.2533], ["As", "1a", 0.1927, 0, 0.6684], ["As", "1a", 0.6889, 0, 0.4331], ["As", "1b", 0.2343, 0.5, 0.2248], ["As", "1b", 0.7041, 0.5, 0.9367]], "relaxed_in": "r²SCAN", "before_relaxation": {"source": "a calculated one from the Open Quantum Materials Database", "space_group": "Pm", "cell": {"a": 6.444, "b": 3.834, "c": 7.493, "beta": 90.48}, "sites": [["Hf", "1a", 0, 0, 0], ["Ti", "1a", 0.4921, 0, 0.1357], ["Ti", "1b", 0.9176, 0.5, 0.6222], ["Ni", "1a", 0.0857, 0, 0.3686], ["Pd", "1a", 0.5917, 0, 0.7477], ["Pd", "1b", 0.2972, 0.5, 0.8801], ["Pd", "1b", 0.8292, 0.5, 0.2551], ["As", "1a", 0.1939, 0, 0.6679], ["As", "1a", 0.6841, 0, 0.4338], ["As", "1b", 0.2354, 0.5, 0.2241], ["As", "1b", 0.7036, 0.5, 0.9384]]}}, "values": {"formation_energy_eV_per_atom": -0.764, "energy_above_hull_meV_per_atom": 33, "cohesive_energy_eV_per_atom": 4.78, "band_gap_eV": 0.0, "states_at_fermi_level_per_eV_per_atom": 0.18, "unenhanced_sommerfeld_coefficient_mJ_per_K2_per_mol_of_atoms": 0.41, "density_g_per_cm3": 8.69, "volume_Å3_per_atom": 16.53, "magnetic_order": "none", "formation_energy_with_spin_orbit_eV_per_atom": -0.762, "band_gap_with_spin_orbit_eV": 0.0, "states_at_fermi_level_with_spin_orbit_per_eV_per_atom": 0.17, "dimensions_of_bonding": 3, "is_polar": true, "nearest_neighbours_Å": {"Ni–As": 2.32, "Pd–As": 2.42, "Ti–As": 2.52, "Hf–As": 2.73}, "neighbours": {"Hf": "5 As (2 at 2.73, 1 at 2.77 and 2 at 2.94 Å), 1 Ni at 2.79 Å, 5 Pd (2 at 2.85, 2 at 2.89 and 1 at 3.24 Å) and 4 Ti (1 at 3.32 and 3 at 3.43 Å) [1 more As at 3.80 Å]", "Ti1": "5 As (1 at 2.52, 2 at 2.61 and 2 at 2.78 Å), 5 Pd (2 at 2.96, 1 at 2.98 and 2 at 3.02 Å), 1 Ni at 3.15 Å and 2 Hf at 3.32 and 3.43 Å", "Ti2": "5 As (2 at 2.62, 1 at 2.73 and 2 at 2.78 Å), 4 Pd (1 at 2.78, 2 at 3.00 and 1 at 3.10 Å), 2 Ni at 2.88 Å and 2 Hf at 3.43 Å [1 more As at 3.59 Å]", "Ni": "4 As (1 at 2.32, 2 at 2.39 and 1 at 2.60 Å), 2 Pd at 2.64 Å, 1 Hf at 2.79 Å and 2 Ti at 2.88 Å", "Pd1": "4 As (1 at 2.42, 2 at 2.48 and 1 at 2.61 Å), 2 Pd at 2.86 Å, 3 Ti (1 at 2.98 and 2 at 3.00 Å) and 1 Hf at 3.24 Å [PdAs₄ tetrahedron, angles 93 to 118°]", "Pd2": "4 As (2 at 2.56, 1 at 2.58 and 1 at 2.64 Å), 2 Hf at 2.85 Å, 2 Pd at 2.86 Å and 3 Ti (2 at 2.96 and 1 at 3.10 Å)", "Pd3": "4 As (1 at 2.48, 2 at 2.50 and 1 at 2.60 Å), 2 Ni at 2.64 Å, 3 Ti (1 at 2.78 and 2 at 3.02 Å) and 2 Hf at 2.89 Å [PdAs₄ tetrahedron, angles 99 to 114°]", "As1": "1 Ni at 2.32 Å, 3 Pd (2 at 2.56 and 1 at 2.61 Å), 2 Ti at 2.62 Å and 1 Hf at 2.77 Å", "As2": "3 Pd (1 at 2.42 and 2 at 2.50 Å), 3 Ti (1 at 2.52 and 2 at 2.78 Å) and 1 Ni at 2.60 Å", "As3": "2 Ni at 2.39 Å, 2 Pd at 2.58 and 2.60 Å, 2 Ti at 2.61 Å and 2 Hf at 2.94 Å", "As4": "4 Pd (3 at 2.48 and 1 at 2.64 Å), 2 Hf at 2.73 Å and 3 Ti (1 at 2.73 and 2 at 2.78 Å)"}, "shortest_distances_of_other_pairs_Å": {"Hf–Hf": 3.8, "Ti–Ti": 3.8, "Ni–Ni": 3.8}, "lowest_mixture_of_other_formulas": [{"formula": "Ti3Ni4As4", "space_group": "Pm", "share_of_atoms": 0.25, "formation_energy_eV_per_atom": -0.76, "structure_is_from": "OQMD"}, {"formula": "HfPd5As", "space_group": "P4/mmm", "share_of_atoms": 0.242, "formation_energy_eV_per_atom": -0.684, "structure_is_from": "Alexandria"}, {"formula": "TiAs", "space_group": "P6_3/mmc", "share_of_atoms": 0.227, "formation_energy_eV_per_atom": -1.06, "structure_is_from": "the Materials Project"}, {"formula": "Hf3Pd4As4", "space_group": "Pm", "share_of_atoms": 0.206, "formation_energy_eV_per_atom": -0.847, "structure_is_from": "OQMD"}, {"formula": "PdAs2", "space_group": "Pa-3", "share_of_atoms": 0.074, "formation_energy_eV_per_atom": -0.345, "structure_is_from": "the Materials Project"}], "energy_above_that_mixture_meV_per_atom": 33}, "notes_on_the_results": {"notes": ["The states at the Fermi level are averaged over about 0.1 eV. Its bands overlap so little that this average may be what gives it most of them, so they and the Sommerfeld coefficient are only rough.", "Through its 5 As, Hf shares edges with 2 Hf, 4 Ti, 1 Ni and 5 Pd, and corners with 4 Ti, 3 Ni and 5 Pd. Through its 5 As, Ti1 shares edges with 2 Hf, 2 Ti, 1 Ni and 5 Pd, and corners with 4 Hf, 4 Ti (Ti–As–Ti 134 to 136°), 3 Ni and 5 Pd. Through its 5 As, Ti2 shares edges with 2 Hf, 2 Ti, 2 Ni and 4 Pd, and corners with 4 Ti (Ti–As–Ti 134 to 136°) and 8 Pd. Through its 4 As, Ni shares edges with 1 Hf, 3 Ti and 2 Pd, and corners with 3 Hf, 3 Ti, 2 Ni (Ni–As–Ni 106°) and 6 Pd. Through its 4 As, Pd1 shares edges with 1 Hf, 3 Ti and 2 Pd, and corners with 3 Hf, 5 Ti, 2 Ni and 6 Pd (Pd–As–Pd 100 to 129°). Through its 4 As, Pd2 shares edges with 2 Hf, 3 Ti and 2 Pd, and corners with 2 Hf, 3 Ti, 4 Ni and 4 Pd (Pd–As–Pd 96 to 118°). Through its 4 As, Pd3 shares edges with 2 Hf, 3 Ti and 2 Ni, and corners with 5 Ti and 8 Pd (Pd–As–Pd 99 to 129°).", "No lower state came from starting with parallel or opposed spins.", "It has no gap, as the valence and conduction bands overlap, by at least 0.19 eV.", "With spin–orbit coupling it has no gap, as the valence and conduction bands overlap by at least 0.18 eV. Without it there is none, as they overlap by at least 0.19 eV. The two overlaps come from different k-points, so a change in them needn't all be the coupling's.", "Its bands, in r²SCAN, touch or overlap only slightly, and that functional can close a real gap."]}, "run_times": {"relaxation_and_ground_state": ["The learned potential PET-OMat, first guess at the structure, which DFT may not use (11 atoms): 13 s on 4 vCPUs (AMD EPYC).", "r²SCAN single point, 4 runs (11 atoms): from 42 s (54 k-points, spin-polarised) to 52 s (192 k-points, light settings) on 4 vCPUs (Intel Xeon), summing to 3.2 min.", "r²SCAN single point, 8 runs: from 22 s (11 atoms, 192 k-points, spin-polarised, light settings) to 71 s (22 atoms, 90 k-points, spin-polarised, light settings) on 16 vCPUs (Intel Xeon), summing to 5.6 min.", "r²SCAN relaxation (11 atoms, 210 k-points, 6 steps): 31 s on 16 vCPUs (Intel Xeon).", "r²SCAN single point with band energies, 3 runs (11 atoms, 240 k-points): from 27 s (bands at 39 k-points) to 2.2 min (bands at 1,109 k-points) on 16 vCPUs (Intel Xeon), summing to 3.7 min.", "r²SCAN single point with band energies (11 atoms, 240 k-points, bands at 10 k-points): 47 s on 4 vCPUs (Intel Xeon).", "r²SCAN single point with density of states (11 atoms, 96 k-points, 768-point k-mesh for the density of states): 32 s on 16 vCPUs (Intel Xeon).", "r²SCAN+SOC single point with density of states (11 atoms, 96 k-points, 768-point k-mesh for the density of states): 75 s on 16 vCPUs (Intel Xeon).", "r²SCAN+SOC single point with band energies (11 atoms, 96 k-points, bands at 15 k-points): 59 s on 16 vCPUs (Intel Xeon).", "Together these used 3.6 vCPU-hours."]}}